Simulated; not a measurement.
{"formula": "Ba2TmO3Cl", "space_group": "P4/nmm", "property": "relaxed structure and formation energy", "method": {"name": "r²SCAN", "program": "our DFT code", "known_error": "On compounds of trivalent lanthanides with 4f in the core in our tests, it missed measured volumes by 1.5% and five formation enthalpies by 0.1 eV per atom on average. Its competing phases and elements may have used any of our builds. Put on one zero, their energies agreed within 0.13 meV per atom in nine of ten, but about one magnetic run in fifty ended in another state."}, "notes": ["A learned potential took the relaxation's first steps, and DFT finished it. No distortion of lower symmetry was looked for, except any that an order of spins or orbitals brings, so the crystal may be unstable against one.", "The hull is built from a list of measured and predicted phases of these elements, in the same method. Most of those were relaxed by a learned potential and then loosely by DFT, which in a few left the potential's cell as it was.", "A label such as Ba1 counts that element's sites, in the structure's order.", "Our list of phases has no other structure of this formula, so none was compared.", "Tm is calculated as trivalent, with its 4f electrons held in the core, so their moment and levels are left out. Its PAW file is pslibrary's, regenerated with an added f projector that was set by agreement with VASP.", "Holding 4f in the core leaves false steps in formation energy from one lanthanide to the next. In our tests against measurement, and relative to La₂O₃, the sesquioxides in plain r²SCAN are bound too weakly by 0.4 eV for each Pr, 0.25 for Nd and 0.1 for Sm, and too strongly by up to 0.1 for Tb to Er and 0.2 for Tm. Gd's and Lu's, with 4f in the valence, are 0.15 and 0.2 too weak on that scale. The steps are smaller in alloys. The energy above the hull mostly cancels these steps. A frozen 4f shell overstates the lanthanides' contraction. In our r²SCAN tests against measured cells, insulators' volumes were typically 2% too large with Pr or Nd and 1 to 2% too small with Dy to Tm, against 0.5% too large with Y, La or Lu. Tm's empty 4f level may really lie below the conduction band, and narrow the gap.", "The gap in r²SCAN is usually too narrow, unless a real 4f level lies inside it."], "structure": {"origin_choice": 2, "cell": {"a": 4.341, "c": 14.831}, "sites": [["Ba", "2c", 0.25, 0.25, 0.095], ["Ba", "2c", 0.25, 0.25, 0.3519], ["Tm", "2c", 0.25, 0.25, 0.7829], ["O", "2c", 0.25, 0.25, 0.9244], ["O", "4f", 0.75, 0.25, 0.2393], ["Cl", "2c", 0.25, 0.25, 0.5766]], "relaxed_in": "r²SCAN", "before_relaxation": {"source": "a guess, made by putting other elements into another crystal's structure, and relaxing or resizing it with learned potentials", "space_group": "P4/nmm", "origin_choice": 2, "cell": {"a": 4.359, "c": 14.806}, "sites": [["Ba", "2c", 0.25, 0.25, 0.0946], ["Ba", "2c", 0.25, 0.25, 0.3506], ["Tm", "2c", 0.25, 0.25, 0.7841], ["O", "2c", 0.25, 0.25, 0.9241], ["O", "4f", 0.75, 0.25, 0.2382], ["Cl", "2c", 0.25, 0.25, 0.5784]]}}, "values": {"formation_energy_eV_per_atom": -3.323, "energy_above_hull_meV_per_atom": 0, "band_gap_eV": 3.94, "gap_is_direct": true, "least_direct_gap_eV": 3.94, "density_g_per_cm3": 6.26, "volume_Å3_per_atom": 19.97, "magnetic_order_without_4f_moments": "none", "dimensions_of_bonding": 3, "is_polar": false, "nearest_neighbours_Å": {"Tm–O": 2.1, "Ba–O": 2.53, "Tm–Cl": 3.06}, "neighbours": {"Ba1": "9 O (1 at 2.53, 4 at 3.05 and 4 at 3.08 Å)", "Ba2": "4 O at 2.74 Å and 5 Cl (4 at 3.25 and 1 at 3.33 Å)", "Tm": "5 O (1 at 2.10 and 4 at 2.20 Å) and 1 Cl at 3.06 Å [TmO₅Cl octahedron, uneven bonds, angles 81 to 99°]", "O1": "1 Tm at 2.10 Å and 5 Ba (1 at 2.53 and 4 at 3.08 Å)", "O2": "2 Tm at 2.20 Å (163° apart) and 4 Ba (2 at 2.74 and 2 at 3.05 Å)", "Cl": "1 Tm at 3.06 Å and 5 Ba (4 at 3.25 and 1 at 3.33 Å)"}, "shortest_distances_of_other_pairs_Å": {"Ba–Tm": 3.56, "Ba–Ba": 3.81}, "lowest_mixture_of_other_formulas": [{"formula": "Ba3Tm2O5Cl2", "space_group": "I4/mmm", "share_of_atoms": 0.857, "formation_energy_eV_per_atom": -3.4, "structure_is_from": "OQMD"}, {"formula": "BaO", "space_group": "Fm-3m", "share_of_atoms": 0.143, "formation_energy_eV_per_atom": -2.759, "structure_is_from": "the Materials Project"}], "energy_above_that_mixture_meV_per_atom": -15}, "notes_on_the_results": {"notes": ["Through its 9 O, Ba1 shares faces with 5 Ba and 4 Tm, edges with 4 Ba, and corners with 8 Ba and 1 Tm. Through its 4 O and 5 Cl, Ba2 shares faces with 5 Ba and 4 Tm, edges with 4 Ba, and corners with 8 Ba and 1 Tm. Through its 5 O and 1 Cl, Tm shares faces with 8 Ba, and corners with 2 Ba and 4 Tm (Tm–O–Tm 163°).", "The formation energy is relative to bcc Ba, hcp Tm (taken without spin, though weak 5d moments would lower that metal by about 25 meV per atom in r²SCAN with 4f frozen), O₂ molecules and Cl₂ molecules.", "The relaxed crystal is itself among the listed phases, one built by analogy with a form of Ba₂ScO₃Cl.", "No moments survive from a start with parallel spins.", "The band gap is direct, at Γ."]}, "run_times": {"relaxation_and_ground_state": ["The learned potential PET-OMat, first guess at the structure, which DFT may not use (14 atoms): 6 s on 4 vCPUs (Intel Xeon).", "Our DFT code, r²SCAN single point, 2 runs (14 atoms): 12 s (32 k-points, spin-polarised) and 21 s (144 k-points) on 4 vCPUs (Intel Xeon).", "Our DFT code, r²SCAN relaxation (14 atoms, 32 k-points, 6 steps): 18 s on 4 vCPUs (Intel Xeon).", "Our DFT code, r²SCAN single point with band energies, 2 runs (14 atoms, 32 k-points): 13 s (bands at 11 k-points) and 22 s (bands at 42 k-points) on 4 vCPUs (Intel Xeon).", "Together these used 6.1 vCPU-minutes."]}}